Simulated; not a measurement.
{"formula": "BaMnSe3", "space_group": "P6_3/mmc", "property": "Bader charges", "method": {"name": "r²SCAN+rVV10, with Bader's analysis of the density", "program": "our DFT code", "known_error": "In our tests on over 100 crystals, our DFT code's and VASP's mean charges of an element differed by 0.01 e in the median, and by about 0.3 e at most, in perchlorates, where our DFT code's match a calculation with all the electrons."}, "notes": ["A Bader charge is not an oxidation state: in a salt it's usually smaller, and in an alloy it also counts how the atoms share the space.", "Our own script averages the atoms' charges, and gives any maximum of the density on a bond between two like atoms of a non-metal or metalloid to those atoms.", "Electrons between the atoms, as in an electride, count as an atom's unless the density has a maximum there.", "The remaining notes are on the crystal's structure and ground state.", "r²SCAN+rVV10 can give a metal moments that are too large, or that the real one lacks, and can choose the wrong order."], "caution": "The crystal's structure or ground state is in some doubt; see the notes after the results.", "values": {"mean_charges_e": {"Ba": 1.51, "Mn": 1.16, "Se": -0.89}, "mean_basin_volumes_Å3": {"Ba": 27.1, "Mn": 10.0, "Se": 29.3}}, "structure": {"cell": {"a": 6.93, "c": 6.011}, "sites": [["Ba", "2c", "1/3", "2/3", 0.25], ["Mn", "2a", 0, 0, 0], ["Se", "6h", 0.8353, 0.6706, 0.25]], "relaxed_in": "r²SCAN+rVV10", "starting_structure": "a calculated one from the Alexandria database"}, "ground_state": {"method": "r²SCAN+rVV10", "program": "our DFT code", "energy_above_hull_meV_per_atom": 29, "magnetic_order": "antiferromagnetic"}, "notes_on_the_results": {"notes": ["The remaining notes are on the crystal's structure and ground state.", "A non-collinear magnetic order, of which none was calculated, is likely to be lower.", "In its magnetic order, a distortion strains the crystal by up to 0.2%, which is averaged out in the structure that is given.", "The ground state's bands, in r²SCAN+rVV10, touch or overlap only slightly, and that functional can close a real gap."]}, "run_times": {"this_property": ["Our DFT code, r²SCAN+rVV10 single point with Bader charges (20 atoms, 72 k-points, spin-polarised): 44 s on 16 vCPUs (AMD EPYC)."]}}